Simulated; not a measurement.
{"material": "Sc₅Sn₃ on ZnO(000-1)", "family": "contacts to zinc oxide and gallium oxide", "design": {"semiconductor": "ZnO", "face": "(000-1)", "contact": "Sc5Sn3"}, "name": "Sc₅Sn₃ on ZnO(000-1)", "semiconductor": "ZnO", "semiconductor_face": "(000-1)", "contact": "Sc5Sn3", "contact_structure": "relaxed from COD 8104090", "contact_space_group": "P6_3/mcm", "spin": "none, so any magnetic order is left out", "terminating_element": null, "segregated_element": null, "method": "Periodic cells of alternating semiconductor and contact, each with two interfaces and its own orientation of the contact, which takes the strain. The learned potential PET-MAD chose each cell's endings and arrangement. Our DFT code then relaxed all but the semiconductor's middle in r²SCAN (PAW, 480 eV). A barrier joins r²SCAN's Fermi level to the bulk's HSE06 band edges through the electrostatic potential in that middle, with spin–orbit coupling in the valence edge. It is the named face's, and the interface energy is the mean of that face's and the opposite one's. The interface energy is against the bulk semiconductor and the strained contact, whose strain energy is the learned potential's, at the chemical potentials given, which are in the middle of any range that is left free, and against the pure element for any added atoms. That with no reservoir has each cell at the potentials that favour it least, of those that the two crystals allow. A relaxation has settled once its forces are under 0.12 eV/Å and the next step promises under 0.03 eV, or once they are under 0.35 eV/Å and two steps have gained under 0.03 eV.", "check_against_measurements": {"summary": "This method failed its comparison with measurements on such contacts. Against published electron barriers of 28 contacts on ZnO and β-Ga₂O₃, it was 0.57 eV off (root mean square), and 0.28 eV too low on average. The difference between two contacts was 0.75 eV off, which is worse than the 0.25 eV of predicting none, as it makes barriers vary with the metal far more than measured ones do. Compounds and interface energies are unchecked. That comparison came before the search was made to favour stoichiometric faces, and a rerun of most of its cases was still worse than predicting none. The calculated gaps of ZnO and β-Ga₂O₃ are only 2.50 and 4.19 eV, against a measured 3.35 (as quoted in Allen's thesis, University of Canterbury, 2008) and 4.88 (as quoted by Mock et al., Physical Review B 96, 245205, 2017), so hole barriers are probably too low. So these values are this method's, and aren't known to be a real contact's.", "properties": {}}, "notes": ["on this polar face the barrier is rough, as the potential's slope in the semiconductor's middle is followed in a straight line to the face", "every interface is clean and at 0 K; the search lets the outer 3 to 4 Å of each crystal mix, which for a reactive metal can take up most or all of the contact, as that may be only 11 Å thick", "the search is short and can miss the lowest arrangement, and the barriers have no image lowering or band bending", "the k-mesh is shifted to leave out the zone's centre, so states at a band's very edge aren't sampled; a negative barrier means that the Fermi level lies in the band, and its size is rough", "VASP supplied the band edges' small steps from the k-mesh to the true extrema, and the spin–orbit shift", "in choosing the cells, any more or less O than a stoichiometric face has was priced at whichever end of the semiconductor's range of chemical potentials favours it least", "the search could add or remove outer atoms, so the element that meets the contact needn't be the one that usually ends this face"], "caution": "Some of these results are doubtful; see the notes after them.", "electron_barrier_eV": -0.19, "hole_barrier_eV": 2.69, "hse06_band_gap_eV": 2.5, "interface_energy_J_per_m2": -5.07, "interface_energy_with_no_reservoir_J_per_m2": -2.84, "values_are": "means over the cells", "cells_without_a_result": 0, "barrier_standard_error_eV": 0.27, "barrier_standard_error_is": "from the 0.27 eV by which such a contact's cells usually scatter", "chemical_potentials_against_the_elements_eV": {"Zn": -1.64, "O": -1.64, "Sc": -0.66, "Sn": -1.1}, "cells": [{"contact_face": "(0001)", "contact_strains_percent": [1.7, 1.7], "area_angstrom2": 63.6, "formula": "O66Sc22Sn12Zn56", "electron_barrier_eV": -0.19, "hole_barrier_eV": 2.69, "interface_energy_J_per_m2": -5.07, "rough_electron_barrier_at_the_opposite_face_eV": -0.35, "depth_of_the_deepest_atom_whose_bonding_differs_from_the_bulks_angstrom": 5.0, "k_mesh": [4, 4, 1], "largest_force_eV_per_angstrom": 0.089, "relaxation_settled": true, "thickest_mixed_layer_angstrom": 5.0, "contact_atoms": 34, "contact_atoms_over_3.6_angstrom_from_the_semiconductors": 7, "structure_from_the_learned_potential": {"lattice_angstrom": [[6.478, 5.61, 0.0], [-8.097, 2.805, 0.0], [-2.085, 1.448, 36.246]], "species": ["Sc", "Sn", "Sc", "Sn", "Sn", "O", "Sc", "O", "Sc", "Sc", "Sn", "O", "O", "O", "Sc", "O", "Sc", "Sc", "O", "O", "Zn", "O", "Zn", "O", "O", "Zn", "O", "O", "O", "O", "Zn", "Zn", "Zn", "Zn", "Zn", "Zn", "Zn", "Zn", "Zn", "Zn", "Zn", "O", "O", "O", "O", "O", "O", "O", "Zn", "Zn", "Zn", "Zn", "Zn", "Zn", "Zn", "O", "O", "O", "O", "O", "O", "O", "Zn", "Zn", "Zn", "Zn", "Zn", "Zn", "Zn", "O", "O", "O", "O", "O", "O", "O", "Zn", "Zn", "Zn", "Zn", "Zn", "Zn", "Zn", "O", "O", "O", "O", "O", "O", "O", "Zn", "Zn", "Zn", "Zn", "Zn", "Zn", "Zn", "O", "O", "O", "O", "O", "O", "O", "Zn", "Zn", "Zn", "Zn", "Zn", "Zn", "Zn", "O", "O", "O", "O", "O", "O", "O", "Zn", "Zn", "Zn", "Zn", "Zn", "Zn", "O", "O", "Zn", "Sc", "Sc", "Sc", "O", "O", "O", "O", "O", "Sc", "Sc", "O", "Sc", "Sc", "O", "Sn", "Sn", "Sn", "Sc", "Sc", "Sc", "Sn", "Sn", "Sc", "Sn", "Sn", "Sc", "Sc", "Sc", "Sn"], "cartesian_positions_angstrom": [[1.927, 4.079, -14.44], [-4.081, 4.657, -13.674], [3.029, 7.324, -14.071], [-0.042, 6.499, -13.367], [-0.456, 2.206, -14.232], [3.384, 5.407, -14.348], [-2.922, 7.531, -13.894], [-3.268, 1.686, -12.105], [-4.925, 2.633, -10.985], [-1.898, 2.659, -11.056], [0.449, 4.015, -11.917], [-3.222, 7.555, -11.967], [-6.461, 3.487, -10.144], [-3.316, 3.747, -10.15], [3.078, 5.459, -10.92], [3.365, 3.798, -9.913], [-8.148, 2.646, -10.726], [-3.284, 5.711, -10.871], [1.802, 6.61, -9.956], [-1.573, 1.01, -10.045], [0.067, 3.762, -7.832], [-1.799, 6.512, -9.897], [1.626, 6.558, -8.03], [3.243, 5.565, -7.453], [-1.638, 8.396, -7.532], [-1.651, 0.962, -7.996], [-0.031, 5.651, -7.464], [-1.64, 2.89, -7.548], [1.675, 2.778, -7.507], [-4.815, 2.873, -7.513], [3.432, 3.628, -7.954], [-6.48, 3.718, -8.148], [-3.262, 3.996, -7.948], [-1.819, 6.424, -7.922], [-4.858, 2.822, -5.508], [-3.242, 5.623, -5.71], [-1.631, 2.82, -5.495], [-0.012, 5.642, -5.45], [-0.003, 0.004, -5.528], [1.644, 2.778, -5.483], [3.238, 5.598, -5.485], [-6.48, 3.724, -4.902], [3.268, 3.721, -4.921], [-3.238, 3.791, -4.927], [-1.66, 6.548, -4.934], [-1.618, 0.95, -4.934], [0.012, 3.742, -4.948], [1.625, 6.563, -4.924], [-6.478, 3.74, -2.929], [3.239, 3.74, -2.929], [-3.239, 3.74, -2.929], [-1.619, 6.545, -2.929], [-1.619, 0.935, -2.929], [0.0, 3.74, -2.929], [1.619, 6.545, -2.929], [-4.858, 2.805, -2.296], [-3.239, 5.61, -2.296], [-1.619, 2.805, -2.296], [0.0, 5.61, -2.296], [0.0, 0.0, -2.296], [1.619, 2.805, -2.296], [3.239, 5.61, -2.296], [-4.858, 2.805, -0.316], [-3.239, 5.61, -0.316], [-1.619, 2.805, -0.316], [0.0, 5.61, -0.316], [0.0, 0.0, -0.316], [1.619, 2.805, -0.316], [3.239, 5.61, -0.316], [-6.478, 3.74, 0.316], [3.239, 3.74, 0.316], [-3.239, 3.74, 0.316], [-1.619, 6.545, 0.316], [-1.619, 0.935, 0.316], [0.0, 3.74, 0.316], [1.619, 6.545, 0.316], [-6.478, 3.74, 2.296], [3.239, 3.74, 2.296], [-3.239, 3.74, 2.296], [-1.619, 6.545, 2.296], [-1.619, 0.935, 2.296], [0.0, 3.74, 2.296], [1.619, 6.545, 2.296], [-4.858, 2.805, 2.929], [-3.239, 5.61, 2.929], [-1.619, 2.805, 2.929], [0.0, 5.61, 2.929], [0.0, 0.0, 2.929], [1.619, 2.805, 2.929], [3.239, 5.61, 2.929], [-4.822, 2.804, 4.891], [-3.21, 5.6, 4.886], [-1.611, 2.802, 4.908], [-0.013, 5.595, 4.903], [-0.015, -0.018, 4.891], [1.583, 2.834, 4.892], [3.232, 5.604, 4.895], [-6.476, 3.745, 5.423], [3.25, 3.716, 5.5], [-3.215, 3.754, 5.591], [-1.614, 6.541, 5.598], [-1.627, 0.931, 5.536], [-0.024, 3.744, 5.618], [1.608, 6.54, 5.539], [-6.458, 3.778, 7.353], [-1.639, 0.862, 7.49], [3.283, 3.651, 7.429], [-3.204, 3.798, 7.55], [1.597, 6.532, 7.494], [-0.045, 3.71, 7.608], [-1.586, 6.579, 7.556], [1.624, 2.8, 8.097], [-4.863, 2.834, 8.047], [-3.197, 5.657, 8.383], [-1.682, 2.727, 8.236], [3.206, 5.53, 8.061], [-0.006, 5.603, 8.251], [0.066, 0.056, 8.058], [2.013, 2.473, 10.118], [0.332, 0.619, 9.974], [-2.04, 2.282, 10.105], [-5.034, 2.94, 9.999], [2.691, 4.837, 9.841], [0.185, 5.757, 10.246], [-1.501, 5.033, 11.046], [5.285, 5.085, 10.476], [2.248, 6.631, 11.278], [-3.13, 5.963, 10.44], [-1.549, 3.746, 12.506], [4.687, 5.812, 12.206], [-1.573, 1.834, 13.675], [1.833, 7.261, 14.426], [-3.669, 6.713, 12.645], [-3.597, 3.908, 13.461], [0.426, 3.648, 13.064], [-5.179, 2.93, 12.787], [1.461, 5.266, 13.698], [2.643, 4.253, 14.93], [-3.968, 5.804, 14.299], [0.294, 2.185, 14.409], [-6.608, 3.471, 14.035], [5.583, 5.208, 16.706], [-1.23, 5.541, 15.06], [-8.364, 6.419, 16.877], [0.294, 7.835, 15.67], [2.697, 4.541, 16.968], [-2.97, 2.565, 15.08], [-3.987, 4.628, 17.322], [1.788, 7.458, 18.183], [-6.973, 4.309, 18.028], [-1.059, 7.539, 19.63], [1.315, 3.932, 19.73], [-1.658, 4.458, 19.139], [-3.744, 6.24, 20.859], [-0.272, 1.836, 21.193], [-2.267, 0.695, 19.328]]}, "structure_relaxed_in_r2scan": {"lattice_angstrom": [[6.478, 5.61, 0.0], [-8.097, 2.805, 0.0], [-2.545, 0.909, 36.039]], "species": ["Sc", "Sn", "Sc", "Sn", "Sn", "O", "Sc", "O", "Sc", "Sc", "Sn", "O", "O", "O", "Sc", "O", "Sc", "Sc", "O", "O", "Zn", "O", "Zn", "O", "O", "Zn", "O", "O", "O", "O", "Zn", "Zn", "Zn", "Zn", "Zn", "Zn", "Zn", "Zn", "Zn", "Zn", "Zn", "O", "O", "O", "O", "O", "O", "O", "Zn", "Zn", "Zn", "Zn", "Zn", "Zn", "Zn", "O", "O", "O", "O", "O", "O", "O", "Zn", "Zn", "Zn", "Zn", "Zn", "Zn", "Zn", "O", "O", "O", "O", "O", "O", "O", "Zn", "Zn", "Zn", "Zn", "Zn", "Zn", "Zn", "O", "O", "O", "O", "O", "O", "O", "Zn", "Zn", "Zn", "Zn", "Zn", "Zn", "Zn", "O", "O", "O", "O", "O", "O", "O", "Zn", "Zn", "Zn", "Zn", "Zn", "Zn", "Zn", "O", "O", "O", "O", "O", "O", "O", "Zn", "Zn", "Zn", "Zn", "Zn", "Zn", "O", "O", "Zn", "Sc", "Sc", "Sc", "O", "O", "O", "O", "O", "Sc", "Sc", "O", "Sc", "Sc", "O", "Sn", "Sn", "Sn", "Sc", "Sc", "Sc", "Sn", "Sn", "Sc", "Sn", "Sn", "Sc", "Sc", "Sc", "Sn"], "cartesian_positions_angstrom": [[1.798, 4.05, -14.121], [-4.021, 4.583, -13.478], [3.027, 7.261, -13.997], [-0.171, 6.305, -13.12], [-0.477, 2.164, -13.722], [3.283, 5.319, -14.125], [-2.998, 7.422, -13.804], [-3.352, 1.625, -12.004], [-4.936, 2.604, -10.943], [-1.94, 2.629, -11.013], [0.554, 4.021, -11.429], [-3.269, 7.466, -11.867], [-6.488, 3.46, -10.099], [-3.335, 3.717, -10.051], [3.158, 5.467, -10.77], [3.378, 3.754, -9.782], [-8.149, 2.626, -10.761], [-3.297, 5.68, -10.759], [1.771, 6.583, -9.884], [-1.598, 0.968, -9.989], [0.07, 3.781, -8.363], [-1.791, 6.54, -9.818], [1.594, 6.542, -7.976], [3.254, 5.568, -7.417], [-1.631, 8.382, -7.471], [-1.637, 0.964, -7.978], [-0.042, 5.569, -7.484], [-1.594, 2.899, -7.583], [1.606, 2.8, -7.537], [-4.825, 2.858, -7.463], [3.405, 3.614, -7.865], [-6.482, 3.725, -8.155], [-3.251, 3.936, -7.967], [-1.788, 6.42, -7.893], [-4.852, 2.827, -5.489], [-3.245, 5.605, -5.718], [-1.598, 2.843, -5.567], [-0.012, 5.589, -5.508], [0.002, -0.0, -5.494], [1.601, 2.8, -5.551], [3.241, 5.604, -5.449], [-6.482, 3.746, -4.898], [3.257, 3.704, -4.923], [-3.217, 3.776, -4.927], [-1.658, 6.524, -4.924], [-1.615, 0.975, -4.913], [0.01, 3.732, -4.894], [1.603, 6.551, -4.905], [-6.478, 3.74, -2.929], [3.239, 3.74, -2.929], [-3.239, 3.74, -2.929], [-1.619, 6.545, -2.929], [-1.619, 0.935, -2.929], [0.0, 3.74, -2.929], [1.619, 6.545, -2.929], [-4.858, 2.805, -2.296], [-3.239, 5.61, -2.296], [-1.619, 2.805, -2.296], [0.0, 5.61, -2.296], [0.0, 0.0, -2.296], [1.619, 2.805, -2.296], [3.239, 5.61, -2.296], [-4.858, 2.805, -0.316], [-3.239, 5.61, -0.316], [-1.619, 2.805, -0.316], [0.0, 5.61, -0.316], [0.0, 0.0, -0.316], [1.619, 2.805, -0.316], [3.239, 5.61, -0.316], [-6.478, 3.74, 0.316], [3.239, 3.74, 0.316], [-3.239, 3.74, 0.316], [-1.619, 6.545, 0.316], [-1.619, 0.935, 0.316], [0.0, 3.74, 0.316], [1.619, 6.545, 0.316], [-6.478, 3.74, 2.296], [3.239, 3.74, 2.296], [-3.239, 3.74, 2.296], [-1.619, 6.545, 2.296], [-1.619, 0.935, 2.296], [0.0, 3.74, 2.296], [1.619, 6.545, 2.296], [-4.858, 2.805, 2.929], [-3.239, 5.61, 2.929], [-1.619, 2.805, 2.929], [0.0, 5.61, 2.929], [0.0, 0.0, 2.929], [1.619, 2.805, 2.929], [3.239, 5.61, 2.929], [-4.834, 2.812, 4.903], [-3.213, 5.614, 4.889], [-1.608, 2.82, 4.913], [0.013, 5.62, 4.911], [-0.015, 0.016, 4.893], [1.607, 2.834, 4.898], [3.248, 5.623, 4.905], [-6.475, 3.751, 5.469], [3.261, 3.736, 5.509], [-3.225, 3.764, 5.569], [-1.612, 6.563, 5.551], [-1.619, 0.952, 5.563], [-0.002, 3.759, 5.578], [1.632, 6.555, 5.548], [-6.491, 3.775, 7.413], [-1.636, 0.932, 7.544], [3.256, 3.71, 7.455], [-3.222, 3.778, 7.537], [1.661, 6.561, 7.529], [0.005, 3.765, 7.575], [-1.549, 6.627, 7.504], [1.635, 2.809, 8.092], [-4.867, 2.853, 8.081], [-3.166, 5.676, 8.258], [-1.639, 2.825, 8.192], [3.252, 5.554, 8.132], [0.008, 5.652, 8.17], [0.022, 0.063, 8.16], [2.045, 2.543, 10.143], [0.295, 0.63, 10.087], [-1.716, 2.532, 10.119], [-5.114, 3.052, 10.031], [2.76, 4.919, 10.0], [0.31, 5.845, 10.143], [-1.395, 4.964, 10.814], [5.497, 4.911, 10.904], [2.291, 6.828, 11.268], [-3.038, 5.91, 10.239], [-1.151, 4.06, 12.581], [4.807, 6.197, 12.279], [-1.253, 2.232, 13.646], [2.155, 7.482, 14.466], [-4.121, 7.69, 13.492], [-3.328, 4.324, 13.451], [0.798, 3.948, 12.989], [-4.871, 3.218, 12.856], [1.996, 5.387, 13.777], [2.325, 3.813, 15.202], [-3.861, 6.074, 14.623], [0.709, 2.576, 14.527], [-6.34, 3.73, 14.112], [5.632, 4.788, 16.719], [-0.851, 5.532, 15.284], [-8.706, 6.074, 17.075], [0.563, 8.028, 15.643], [2.315, 4.161, 17.232], [-2.639, 2.956, 15.023], [-4.361, 4.298, 17.483], [1.362, 7.136, 18.481], [-7.333, 3.734, 18.396], [-1.635, 6.79, 19.601], [0.651, 3.504, 19.775], [-2.37, 3.156, 19.403], [-4.427, 5.643, 20.465], [-0.765, 1.231, 21.425], [-2.537, 0.14, 19.302]]}}], "notes_on_the_results": {"notes": ["in cell 1 one or more of the contact's atoms have at least four O neighbours, as in their oxide, which the mixed layer's thickness can miss; the barrier is that of this reacted interface", "in cell 1 the two interfaces together hold much more O than the semiconductor's formula gives, as the search could add and remove atoms; a real contact with less O to draw on could have another barrier", "at electron barriers under 0.37 eV the Fermi level is inside r²SCAN's own conduction band, whose electrons may hold the barrier up", "in its cell the two crystals have mixed, so the interface isn't abrupt: the barrier there is that of the mixed layer found, and not of the contact's own crystal and face, and the interface energy includes the heat of that reaction, as far as this thin cell and short search let it go", "the search could add or remove atoms at the chemical potentials given, as if from a reservoir, and the interface energy includes what that gained; had the two crystals been their only source, with pure elements left over, the same cells would give −2.84 J/m², or less if those elements reacted in turn", "in cell 1 the thin contact has sheared, changed its structure or lost its order, as most atoms in its middle have left its crystal's sites, and the interface energy includes what that gained"]}, "run_times": ["structure search with the learned potential PET-MAD (156 atoms): 674 s on 16 vCPUs (AMD EPYC).", "r²SCAN relaxation in our DFT code (156 atoms): 329 s on 16 vCPUs (AMD EPYC).", "r²SCAN single point in our DFT code (156 atoms): 710 s on 16 vCPUs (AMD EPYC)."]}